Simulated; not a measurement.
{"formula": "CoInO3", "space_group": "Pnma", "property": "refractive index and optical absorption", "method": {"name": "r²SCAN+U by independent particles, moved to HSE06's gap, without excitons, local fields, phonons or spin–orbit coupling", "program": "dft"}, "notes": ["The onsets share the error of HSE06's gap. In our tests on eight compounds of Cr, Fe, Co or Ni without moments, HSE06's gap was always wider than the measured one, by 0.5 to 2.3 eV, about as much as it lay above plain r²SCAN's.", "Coordinates of k are in the reciprocal axes of the conventional cell.", "The remaining notes are on the crystal's structure and ground state.", "In a compound of low-spin Fe, Co or Ni without moments, the gap in r²SCAN+U can be too wide as well as too narrow."], "caution": "Some of these results are doubtful; see the notes after them.", "structure": {"cell": {"a": 5.265, "b": 7.337, "c": 5.07}, "sites": [["Co", "4a", 0, 0, 0], ["In", "4c", 0.0632, 0.25, 0.4794], ["O", "4c", 0.4516, 0.25, 0.6175], ["O", "8d", 0.1997, 0.5623, 0.6957]], "relaxed_in": "r²SCAN+U (U = 2.3 eV on Co)", "starting_structure": "a calculated one from the Materials Project"}, "values": {"refractive_index_at_long_wavelengths": 2.37, "electronic_permittivity": 5.6, "refractive_index_at_589_nm": 2.49, "refractive_index_at_589_nm_by_polarisation": {"along a": 2.51, "along b": 2.49, "along c": 2.46}, "birefringence_at_long_wavelengths": 0.033, "birefringence_at_589_nm": 0.045, "abbe_number": 14, "onset_of_direct_absorption_at_1_per_μm_eV": 3.46, "onset_above_band_gap_eV": 0.42, "onset_of_direct_absorption_at_10_per_μm_eV": 3.7, "direct_absorption_at_589_nm_per_μm": 0, "efficiency_of_an_ideal_solar_cell_0.5_μm_thick_by_direct_absorption_percent": 1.7}, "ground_state": {"method": "r²SCAN+U", "program": "dft", "energy_above_hull_meV_per_atom": 88, "magnetic_order": "none"}, "notes_on_the_results": {"notes": ["The shift to HSE06's gap, of 1.26 eV, is probably set by d or f levels. It would then be false for the other transitions, and this spectrum far from the real one.", "Every transition is moved up by 1.26 eV, which makes the least direct gap 3.03 eV, as in HSE06. That is also its band gap.", "The transition across r²SCAN+U's least direct gap, at the zone-boundary point k = (0.5, 0, 0.5), is forbidden or nearly so: its Kane energy 2|p|²/m is under 0.01 eV. The first transition at that point whose mean Kane energy is 1 eV or more lies 2.34 eV higher.", "Direct absorption that is under 1 per μm, but can still matter in a thick piece, begins at the least direct gap of 3.03 eV.", "Some polarisation reaches 1 per μm at 3.33 eV, and at 3.53 eV all of them do, a spread of 0.20 eV. By axis, it is first reached at 3.52 eV along a, 3.33 eV along b and 3.53 eV along c.", "Up to 10 eV, the mean ε₂, smoothed by 0.1 eV, has peaks of 6.2 at 4.1 eV and 5.8 at 6.7 eV.", "Sunlight (AM1.5G) offers 1.7 mA/cm² above the band gap of 3.03 eV, of which a film 500 nm thick on a mirror, with no reflection at its front, absorbs 0.7. With only the radiative loss of a perfect absorber with that gap, a film's efficiency would be 1.7%.", "If this gap lies between the filled and the empty d levels of Co, HSE06 may overstate it, since in pyrite it sets such levels over 1 eV farther apart than GW does (Zhang and Jiang, 2021, Front. Chem. 9, 747972). The onsets would then be too high, and the index too low."], "on_the_method": {"known_error": "In our test on pyrite, in which so large a shift was set by d levels, this method put the edge of absorption over 1 eV too high."}}, "run_times": {"this_property": ["HSE06 single point with band energies (20 atoms, 75 k-points, bands at 9 k-points): 41 s on 16 vCPUs (Intel Xeon).", "r²SCAN+U single point with independent-particle optics (20 atoms, 200 k-points, 100-point k-mesh for the optics, 165 bands, k·p interpolation between the k-points): 2.9 min on 4 vCPUs (Intel Xeon).", "r²SCAN+U single point with independent-particle optics (20 atoms, 200 k-points, 1 k-point for the optics, 47 empty bands): 81 s on 4 vCPUs (Intel Xeon).", "Together these used 28 vCPU-minutes."]}}